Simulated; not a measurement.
{"formula": "Y2Rh2Zn", "space_group": "C2/c", "property": "optical response and colour of a metal", "method": {"name": "r²SCAN", "program": "dft", "known_error": "In our tests on 21 metals, its reflectance near 633 nm missed the measured one by 4 percentage points in the median, but by 19 to 28 in copper, TiN and AuAl₂, and in an earlier test by 38 in VN."}, "notes": ["The spectrum is that of independent particles, without local fields or spin–orbit coupling. The free electrons' damping isn't calculated, but taken as 0.1 eV. The transitions between bands are smeared by 0.1 eV, and their lifetimes, which would smooth peaks and dips, are left out.", "A reflectance is a flat surface's at normal incidence, and the colour is that of its mirror reflection in daylight. They and ε are means over polarisations. The film is free-standing and has that mean ε, and the sunlight is AM1.5G. The sphere is far smaller than the wavelength, and a value for a range is a mean over photon energy.", "The lowest plasmon is taken as the first energy at which ε₁ rises through zero with an ε₂ under 2, or under 5 if that zero is sharp. The strongest peak of energy loss can lie far higher. Over 8 eV ε₁ often grazes zero, so the plasmon can be many eV wide, and another zero could have counted. Its energy hasn't been tested against measurement."], "values": {"unscreened_plasma_energy_of_free_electrons_eV": 2.98, "least_unscreened_plasma_energy_over_polarisations_eV": 2.82, "polarisation_of_plasmon_and_onset": "in the direction in which the crystal conducts best", "lowest_plasmon_eV": 11.93, "interband_onset_eV": null, "reflectance_percent": {"450 nm": 51, "550 nm": 50, "633 nm": 51, "650 nm": 51}, "permittivity_at_633_nm": {"ε1": 2.7, "ε2": 20}, "interband_ε2": {"0.5 eV": 60, "0.75 eV": 41, "1 eV": 35, "1.25 eV": 26, "1.5 eV": 22, "2 eV": 19, "3 eV": 16, "5 eV": 6.2}, "colour_CIELAB": {"L*": 77, "a*": 1, "b*": 0, "C*": 1}, "sunlight_absorbed_by_an_opaque_piece_percent": 44, "daylight_through_a_10_nm_film_percent": 25, "width_of_hyperbolic_range_eV": 0.0, "absorption_of_a_small_sphere_in_water_um2_per_um3": {"400 to 700 nm": 14, "700 to 1350 nm": 5.7}, "mean_interband_ε2_from_800_to_2500_nm": 35}, "structure": {"cell": {"a": 10.117, "b": 5.35, "c": 7.659, "beta": 106.41}, "sites": [["Y", "8f", 0.1458, 0.1493, 0.149], ["Rh", "8f", 0.1329, 0.3551, 0.5109], ["Zn", "4e", 0, 0.6448, 0.25]], "relaxed_in": "r²SCAN", "starting_structure": "a calculated one from the Alexandria database"}, "ground_state": {"method": "r²SCAN", "program": "dft", "energy_above_hull_meV_per_atom": 31, "magnetic_order": "none"}, "notes_on_the_results": {"notes": ["The free electrons' plasma energy is 2.98 eV (3.3 along c, 2.8 perpendicular to the bc plane and 2.8 along b). The plasmon is given for light polarised in the direction in which the crystal conducts best. That polarisation's ε₁ first rises through zero at 1.70 eV, but with an ε₂ of 20 that is too damped to count as a plasmon. The lowest zero that is sharp, or has little loss, is the plasmon at 11.93 eV.", "For light polarised in the direction in which the crystal conducts best, the ε₂ of the transitions between bands is already over 1 at 0.3 eV, the lowest energy that is looked at, so no onset is given. A clear window, in which it stays under 1 just above the plasmon, is looked for only where the plasmon lies under 5 eV.", "At 633 nm, by axis, ε is −0.68 + 20i at 33° from c, 4.3 + 18i along b and 4.4 + 20i at 50° from a. Depending on the polarisation, the reflectance runs from 49 to 54%, a contrast of 6 points by the unrounded values.", "The absorption of a small sphere of it in water has no strong, clear peak between 0.5 and 5 eV, but rises to 81 μm² per μm³ by 5 eV. The sphere's plasmon needs ε₁ near −3.5 and a small ε₂.", "From 0.72 eV to 3.19 eV, ε₁ is negative for one polarisation and positive for another, and that is the widest of several such stretches. But to count as hyperbolic it has to be larger in size than ε₂ in both, and no such range is 0.05 eV wide. Within that stretch it comes nearest at 2.60 eV, where ε is −3.3 + 15i at 14° from c and 3.9 + 17i along b.", "The remaining notes are on the crystal's structure and ground state.", "The crystal lies 31 meV per atom above another structure of this formula, one from OQMD in space group Immm."]}, "run_times": {"this_property": ["r²SCAN single point with independent-particle optics (10 atoms, 300 k-points, 150-point k-mesh for the optics, 167 bands, k·p interpolation between the k-points): 84 s on 4 vCPUs (AMD EPYC)."]}}